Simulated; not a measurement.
{"formula": "BiTeI", "space_group": "P3m1", "property": "the gap in a hybrid made for molecules, with unscreened exchange at long range", "method": {"name": "a long-range corrected hybrid, starting from the crystal as relaxed in r²SCAN+rVV10", "program": "dft", "settings": {"hybrid": "CAM-B3LYP"}, "run_in": "CAM-B3LYP", "as_run": ["The DFT code calculated the crystal as relaxed in r²SCAN+rVV10, with no atom moved, in CAM-B3LYP, which has 19% exact exchange at short range and 65% at long range, with parameters fitted to molecules."], "in_general": "CAM-B3LYP (Yanai et al., 2004) and LC-ωPBE (Vydrov and Scuseria, 2006) lack a crystal's screening. Spin–orbit coupling and zero-point motion are left out. Allowing for those, in our tests CAM-B3LYP's gaps were 1 to 3 eV too wide in semiconductors and main-group oxides, and LC-ωPBE's 4 to 5, reaching 5 and 7 with partly filled d shells. CAM-B3LYP was within about 1 eV in alkali halides and alkaline-earth fluorides. The DFT code gives the levels and the moments. Our own scripts find the band edges, taking levels between the k-mesh's points from a like hybrid of shorter range.", "caveats": ["Spin–orbit coupling, which is left out, may narrow this gap. In our tests on 266 insulators with bismuth, pooled over methods from PBE and r²SCAN to hybrids and G₀W₀, it took 0.45 eV off the gap in the median, and up to 1.7.", "It is sometimes given in P3, a subgroup of this structure's P3m1."]}, "notes": ["The DFT code calculated the crystal as relaxed in r²SCAN+rVV10, with no atom moved, in CAM-B3LYP, which has 19% exact exchange at short range and 65% at long range, with parameters fitted to molecules."], "values": {"band_gap_by_CAM-B3LYP_in_eV": 3.84}, "structure": {"cell": {"a": 4.357, "c": 7.012}, "sites": [["Bi", "1a", 0, 0, 0], ["Te", "1b", "1/3", "2/3", 0.2426], ["I", "1c", "2/3", "1/3", 0.7005]], "relaxed_in": "r²SCAN+rVV10", "starting_structure": "a calculated one from the Materials Project"}, "notes_on_the_results": {"notes": ["Band gap (CAM-B3LYP): 3.84 eV, direct, at A. Spin–orbit coupling, which is left out, may narrow this gap. In our tests on 266 insulators with bismuth, pooled over methods from PBE and r²SCAN to hybrids and G₀W₀, it took 0.45 eV off the gap in the median, and up to 1.7. r²SCAN+rVV10's own gap is 1.47 eV, and its least direct gap is 1.50 eV."]}, "run_times": {"this_calculation": ["CAM-B3LYP single point (3 atoms, 144 k-points): 19 s on 16 vCPUs (Intel Xeon).", "The DFT code, double-range-separated hybrid single point with band energies (3 atoms, 144 k-points, bands at 1 k-point): 24 s on 16 vCPUs (Intel Xeon).", "Together these used 11 vCPU-minutes."]}}